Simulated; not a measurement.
{"formula": "C5H8N4O3", "space_group": "P2_1", "property": "effective masses", "method": {"name": "r²SCAN+rVV10 without spin–orbit coupling or phonons, as the bare bands' conductivity masses, averaged over each edge's carriers at 300 K", "program": "The DFT code and BoltzTraP2 26.3.1"}, "notes": ["A carrier's mass is the harmonic mean over directions.", "The distance to the next band is the least at one k-point, among the states within 0.1 eV of the edge.", "Values are capped at 50 mₑ. A heavier mass is only rough, and the interpolation's noise can make it far too light.", "Coordinates of k are in the reciprocal axes of the conventional cell.", "The remaining notes are on the crystal's structure and ground state.", "In a crystal of molecules, the gap in r²SCAN+rVV10 was typically 35 to 45% narrower than by G₀W₀ in our tests."], "caution": "The crystal's structure or ground state is in some doubt; see the notes after the results.", "values": {"electron_mass_mₑ": 3.6, "electron_masses_by_direction_mₑ": {"along b": 1.8, "along a": 3.5, "normal to the ab plane": "over 50"}, "electron_density_of_states_mass_mₑ": 7.0, "effective_density_of_conduction_states_at_300_K_per_cm3": 4.7e+20, "conduction_bottom_at": "zone-boundary point k = (0.5, 0.5, −0.5)", "distance_to_the_next_conduction_band_eV": 0.0, "hole_mass_mₑ": 7.4, "hole_masses_by_direction_mₑ": {"along a": 2.9, "along b": 19, "normal to the ab plane": "over 50"}, "hole_density_of_states_mass_mₑ": 7.5, "effective_density_of_valence_states_at_300_K_per_cm3": 5.1e+20, "valence_top_at": "Γ", "distance_to_the_next_valence_band_eV": 0.0}, "structure": {"cell": {"a": 3.525, "b": 9.967, "c": 10.132, "beta": 93.22}, "sites": [["C", "2a", -0.0106, 0, 0.3448], ["C", "2a", 0.0779, 0.1364, 0.3458], ["C", "2a", 0.1571, 0.6556, 0.8808], ["C", "2a", 0.1792, 0.4449, 0.7692], ["C", "2a", 0.2553, 0.5205, 0.8829], ["H", "2a", 0.0538, 0.9412, 0.4327], ["H", "2a", 0.0801, 0.8294, 0.9802], ["H", "2a", 0.0646, 0.3103, 0.2322], ["H", "2a", 0.2657, 0.7007, 0.0755], ["H", "2a", 0.2502, 0.3391, 0.7695], ["H", "2a", 0.3355, 0.1487, 0.5291], ["H", "2a", 0.3876, 0.4786, 0.9723], ["H", "2a", 0.3291, 0.2974, 0.4379], ["O", "2a", 0.1236, 0.4768, 0.1868], ["O", "2a", 0.3759, 0.6616, 0.2624], ["O", "2a", 0.4606, 0.4776, 0.3737], ["N", "2a", -0.0004, 0.2089, 0.2334], ["N", "2a", 0.2194, 0.7407, 0.9835], ["N", "2a", 0.2308, 0.2028, 0.4506], ["N", "2a", 0.3204, 0.539, 0.2745]], "relaxed_in": "r²SCAN+rVV10", "starting_structure": "a measured one from the Crystallography Open Database"}, "ground_state": {"method": "r²SCAN+rVV10", "program": "dft", "energy_above_hull_meV_per_atom": 312, "magnetic_order": "none"}, "notes_on_the_results": {"notes": ["Electrons, whose edge lies at the zone-boundary point k = (0.5, 0.5, −0.5): 1.84 mₑ along b, 3.55 along a and 300 normal to the ab plane, with a harmonic mean of 3.62. Their density-of-states mass, with all bands and valleys, is 7.04 mₑ. Two bands meet at the edge, to within 5 meV.", "Holes, whose edge lies at Γ: 2.90 mₑ along a, 18.8 along b and 120 normal to the ab plane, with a harmonic mean of 7.38. Their density-of-states mass, with all bands and valleys, is 7.46 mₑ. At the edge's own wavevector, the next band lies 0.08 eV lower. Among the states within 0.1 eV of the edge, that vertical distance falls to zero.", "The remaining notes are on the crystal's structure and ground state.", "The crystal's relaxation moved far from the starting structure.", "Its volume ends 8% smaller than in the measured structure from which it began. The calculation leaves out thermal and zero-point expansion."], "on_the_method": {"known_error": "We have no test on crystals of molecules or on bands as narrow as its electrons' and holes', whose masses depend strongly on the functional, and whose real carriers often hop as small polarons."}}, "run_times": {"this_property": ["r²SCAN+rVV10 single point with band energies, 6 runs (40 atoms, 32 k-points): from 7 s (bands at 1 k-point) to 43 s (bands at 320 k-points) on 16 vCPUs (AMD EPYC), summing to 2.5 min.", "BoltzTraP2, band interpolation and Boltzmann transport (40 atoms, 6 bands, 528 irreducible k-points): 4 s on 4 vCPUs (Intel Xeon).", "Together these used 40 vCPU-minutes."]}}